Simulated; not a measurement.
{"material": "amorphous SiO₂/largely crystalline HfO₂ with an oxide layer of 50% La and 50% Na, at 10.9×10¹⁴ cations/cm²", "family": "thinner and thicker dipole layers between amorphous silica and largely crystalline hafnia", "design": {"dopant": "Na", "codopant": "La", "share": 50, "cations": 12}, "added_cations_1e14_per_cm2": {"La": 5.44, "Na": 5.44}, "method": "Learned potentials made this structure. NEP89 quenched the two films, and PET-MAD relaxed them, and then, with every mass set to 25 u, melted the middle of the stack at 5000 K, held it at 3200 K for 4.5 ps, cooled it to 1400 K in 9 ps and then to 100 K, and relaxed it. r²SCAN at 500 eV (PAW, Γ point, dipole correction) then relaxed it for up to 12 steps, towards 0.12 eV/Å. Atoms tagged 0 stayed where the potentials put them, and those tagged 2 moved as one body. The undoped stacks' and crystalline oxides' values were calculated beforehand in the DFT code, with the same PAW files. A threshold shift is the vacuum step of a blank, which is the same stack with a layer of HfO₂, less this stack's. The blank's layer has as many cations as this one. What HSE06 adds to the blank is taken from a blank with eight. No cell was tested for whether bonds still join the silica to the hafnia.", "check_against_measurements": "At this dose the method failed its check. With La, Al and Y, mean shifts from the blank were 0.37 V off, where predicting no shift gives 0.29, though the three came out in the measured order. From the stack with no layer, which wasn't the check's zero, they were 0.20 V off. The measured values were interpolated or scaled from other doses, and the other elements and quantities are unchecked at this one. Measured with La alone, in other stacks: −55 mV for each 10¹⁴/cm² (Suarez-Segovia et al., IEEE Electron Device Letters), and −0.35 V from a cap of unknown dose (Sato et al., VLSI Symposium 2008). No measured shift was compared for Na.", "limits": "There is no silicon channel, gate metal or fixed charge, and the layer was put at the interface by hand. The potentials have no explicit long-range electrostatics. PET-MAD's energies favour large dipoles more than r²SCAN's do, so it probably exaggerates differences between layers. The slab's free faces can set its gap. The melt's height is fixed by an assumed volume for each oxide, which the added thickness mostly repeats.", "note": "This is one small glass. Its step scatters from glass to glass by 0.6 to 1.2 V, depending on the layer, so only the mean of many is a prediction. A state's shares are as the DFT code divides it among the atoms, and another division would give other shares.", "zero_of_the_shifts": "The blank only adds HfO₂ to HfO₂, which should shift nothing, yet its vacuum step lies 0.41 ± 0.05 V from that of the stack with no layer, for an unknown cause. So the zero of these shifts is unsure by about that much, and those from the blank were mostly more negative than the measured ones.", "threshold_shift_of_all_cells_V": {"mean": -1.613, "standard_error": 0.081, "cells": 126, "mean_from_the_stack_with_no_layer": -1.198}, "r2SCAN": {"vacuum_step_hafnia_less_silica_eV": -0.75, "slab_gap_eV": 3.528, "highest_filled_state_shares": {"Si": 0.03, "O": 0.95, "Hf": 0.0, "Na": 0.01, "La": 0.0}, "lowest_empty_state_shares": {"Si": 0.0, "O": 0.32, "Hf": 0.4, "Na": 0.01, "La": 0.27}, "threshold_shift_V": -0.773, "largest_force_left_eV_per_angstrom": 0.065, "dopants": {"La": {"effective_coordination_number": 5.05, "oxygen_bond_angstrom": 2.427, "share_of_its_oxygens_on_Si": 0.26, "share_of_its_oxygens_on_Hf": 0.7}, "Na": {"effective_coordination_number": 3.91, "oxygen_bond_angstrom": 2.371, "share_of_its_oxygens_on_Si": 0.73, "share_of_its_oxygens_on_Hf": 0.32}}, "Si_O_Si_bridges": 44, "oxygens_on_one_Si": 9, "O_O_bonds": 0}, "structure_from_the_learned_potentials": {"cell_angstrom": [10.5, 10.5, 30.0], "elements": "Si O O O O O O O O O Si Si O Si O O O O O Si O O Si Si Si O O Si O O O O O Si Si Si Si O O O Si O Si O O Si O Si O O O O O O O Si Si O O Si O Si Si O O Si O O O O O Si Hf Hf O Hf Hf O O O Hf O Hf O O O O O O O O O O O Hf Hf O O O O O O O O O O O Hf O O O Hf O Hf Hf O Hf O O Hf O Hf Hf O O Hf O O Hf O O Hf Hf O Hf O O O Hf O Hf O O Hf O O Na O O Na La Na La Na O O O La Na O La O O La Na O O La", "tags": "010010000000111110100001100110100011110101010110101010110010011000011110111212122212222222211122112221121221121212111212122211122111212111121221111111111111111111111111", "positions_angstrom": [[1.001, 0.464, 6.308], [0.419, 9.047, 10.175], [0.733, 9.462, 5.681], [10.414, 1.648, 5.966], [5.81, 2.063, 14.496], [9.079, 9.995, 8.645], [3.467, 5.588, 7.52], [7.79, 6.24, 5.32], [2.524, 7.428, 5.695], [0.857, 7.606, 7.633], [3.625, 1.691, 6.771], [9.263, 5.832, 5.902], [3.214, 2.383, 14.644], [4.394, 1.33, 14.244], [9.295, 4.778, 11.939], [8.387, 1.205, 14.48], [3.953, 3.513, 11.983], [1.061, 4.887, 7.869], [0.414, 3.754, 10.351], [0.24, 6.236, 8.262], [2.949, 3.075, 7.258], [9.174, 3.035, 7.999], [0.988, 7.881, 6.03], [7.403, 2.472, 14.373], [3.711, 1.968, 11.538], [4.939, 6.402, 5.372], [7.831, 2.153, 5.942], [0.6, 2.291, 10.979], [0.148, 6.219, 9.828], [4.55, 7.909, 7.452], [4.263, 0.949, 12.67], [6.599, 3.22, 7.999], [0.977, 0.293, 7.914], [2.572, 4.368, 8.132], [8.732, 3.213, 11.779], [0.077, 10.291, 9.194], [0.221, 5.323, 11.199], [7.281, 9.117, 10.516], [10.41, 6.859, 5.31], [5.625, 8.339, 12.334], [3.802, 6.824, 6.487], [8.2, 2.497, 10.391], [9.294, 2.764, 6.376], [7.566, 4.767, 9.687], [5.089, 1.95, 6.104], [5.725, 8.552, 10.786], [3.087, 4.381, 9.7], [7.906, 3.385, 8.976], [2.053, 8.702, 12.182], [3.947, 0.714, 8.005], [4.106, 6.035, 11.76], [9.305, 6.053, 7.527], [0.056, 1.114, 10.073], [6.349, 5.993, 7.482], [1.702, 5.029, 11.963], [0.526, 8.492, 11.741], [7.565, 9.588, 8.976], [6.233, 4.165, 5.545], [9.954, 9.143, 12.784], [6.339, 5.727, 5.875], [6.504, 0.295, 8.75], [4.949, 0.452, 9.236], [3.18, 4.831, 11.33], [2.498, 0.951, 5.86], [7.126, 8.416, 7.956], [6.422, 2.822, 6.412], [9.533, 4.225, 5.65], [10.045, 2.292, 12.266], [5.678, 7.199, 9.796], [4.63, 1.707, 10.227], [4.671, 9.589, 10.082], [5.906, 7.376, 8.187], [1.959, 8.295, 20.467], [8.784, 3.38, 20.287], [3.994, 0.065, 15.171], [8.816, 7.044, 24.261], [8.805, 0.091, 20.188], [1.812, 8.298, 22.677], [1.66, 3.787, 19.028], [1.815, 0.324, 22.872], [3.565, 9.71, 23.161], [5.314, 8.298, 22.679], [5.352, 5.437, 20.348], [0.068, 5.894, 24.685], [3.565, 3.087, 24.632], [8.815, 5.572, 22.875], [0.065, 8.334, 24.634], [5.313, 3.048, 22.676], [7.061, 3.086, 24.631], [7.064, 8.337, 24.636], [3.566, 0.647, 24.685], [0.922, 0.274, 16.033], [0.978, 2.984, 16.549], [5.426, 5.262, 18.407], [3.565, 4.459, 23.161], [0.065, 9.709, 23.163], [8.668, 0.146, 18.192], [3.564, 4.566, 21.003], [0.066, 3.086, 24.63], [7.064, 0.647, 24.69], [1.815, 3.049, 22.676], [7.052, 9.711, 21.094], [3.806, 7.19, 20.359], [3.566, 5.896, 24.688], [1.684, 6.458, 18.729], [8.814, 8.298, 22.679], [5.317, 0.323, 22.871], [7.742, 8.911, 17.403], [0.045, 4.279, 21.106], [5.314, 5.573, 22.872], [9.262, 8.487, 16.199], [7.064, 9.709, 23.165], [3.724, 8.276, 16.872], [1.816, 7.044, 24.259], [5.355, 8.646, 20.556], [0.415, 6.969, 20.858], [4.674, 6.495, 16.82], [8.814, 0.322, 22.876], [1.459, 7.64, 14.925], [5.316, 1.794, 24.259], [6.604, 7.021, 20.617], [8.815, 1.795, 24.261], [5.314, 7.044, 24.261], [7.063, 5.898, 24.685], [8.722, 8.418, 19.287], [4.718, 9.997, 17.111], [1.748, 9.552, 18.996], [0.066, 0.647, 24.686], [1.816, 1.796, 24.259], [4.95, 6.367, 14.929], [0.175, 9.808, 21.067], [1.678, 5.198, 20.39], [7.063, 4.46, 23.16], [3.539, 9.726, 21.047], [0.066, 4.46, 23.16], [2.106, 1.824, 11.391], [7.695, 1.705, 20.411], [8.702, 3.259, 18.283], [8.848, 7.075, 20.676], [1.818, 5.574, 22.869], [1.386, 4.864, 17.318], [3.561, 8.338, 24.631], [8.814, 3.048, 22.677], [2.323, 1.585, 16.264], [3.536, 1.046, 17.741], [7.787, 3.495, 15.567], [7.844, 10.024, 12.759], [6.906, 4.3, 21.001], [8.766, 5.502, 19.554], [5.677, 1.699, 20.952], [1.703, 1.224, 20.374], [0.08, 0.515, 13.746], [9.988, 7.081, 14.362], [4.129, 4.385, 14.368], [6.527, 10.112, 16.366], [10.261, 5.726, 16.495], [10.172, 1.71, 20.062], [8.014, 5.211, 17.331], [6.802, 5.784, 11.546], [7.526, 3.151, 12.87], [1.072, 8.498, 17.036], [0.103, 6.883, 12.037], [6.691, 7.204, 17.063], [9.311, 1.735, 16.692], [5.383, 4.716, 9.217], [5.689, 9.346, 18.742], [3.125, 5.17, 16.52], [3.594, 7.771, 13.494]]}, "structure_after_r2SCAN": {"cell_angstrom": [10.5, 10.5, 30.0], "elements": "Si O O O O O O O O O Si Si O Si O O O O O Si O O Si Si Si O O Si O O O O O Si Si Si Si O O O Si O Si O O Si O Si O O O O O O O Si Si O O Si O Si Si O O Si O O O O O Si Hf Hf O Hf Hf O O O Hf O Hf O O O O O O O O O O O Hf Hf O O O O O O O O O O O Hf O O O Hf O Hf Hf O Hf O O Hf O Hf Hf O O Hf O O Hf O O Hf Hf O Hf O O O Hf O Hf O O Hf O O Na O O Na La Na La Na O O O La Na O La O O La Na O O La", "tags": "010010000000111110100001100110100011110101010110101010110010011000011110111212122212222222211122112221121221121212111212122211122111212111121221111111111111111111111111", "positions_angstrom": [[1.001, 0.464, 6.308], [0.419, 8.978, 10.156], [0.733, 9.462, 5.681], [10.414, 1.648, 5.966], [5.858, 1.921, 14.471], [9.079, 9.995, 8.645], [3.467, 5.588, 7.52], [7.79, 6.24, 5.32], [2.524, 7.428, 5.695], [0.857, 7.606, 7.633], [3.625, 1.691, 6.771], [9.263, 5.832, 5.902], [3.235, 2.256, 14.588], [4.43, 1.239, 14.176], [9.356, 4.765, 11.957], [8.395, 1.048, 14.389], [4.062, 3.538, 11.938], [1.061, 4.887, 7.869], [0.379, 3.705, 10.275], [0.24, 6.236, 8.262], [2.949, 3.075, 7.258], [9.174, 3.035, 7.999], [0.988, 7.881, 6.03], [7.445, 2.346, 14.302], [3.778, 1.99, 11.495], [4.939, 6.402, 5.372], [7.831, 2.153, 5.942], [0.642, 2.274, 10.963], [0.103, 6.172, 9.821], [4.55, 7.909, 7.452], [4.322, 0.932, 12.588], [6.599, 3.22, 7.999], [0.977, 0.293, 7.914], [2.572, 4.368, 8.132], [8.773, 3.188, 11.754], [0.086, 10.252, 9.2], [0.276, 5.242, 11.161], [7.271, 9.109, 10.505], [10.41, 6.859, 5.31], [5.621, 8.309, 12.334], [3.802, 6.824, 6.487], [8.237, 2.484, 10.364], [9.294, 2.764, 6.376], [7.551, 4.753, 9.716], [5.089, 1.95, 6.104], [5.732, 8.551, 10.786], [3.089, 4.362, 9.685], [7.906, 3.385, 8.976], [1.885, 8.992, 12.335], [3.947, 0.714, 8.005], [3.943, 6.104, 11.704], [9.305, 6.053, 7.527], [0.11, 1.043, 10.12], [6.349, 5.993, 7.482], [1.695, 4.762, 11.968], [0.489, 8.459, 11.744], [7.565, 9.588, 8.976], [6.233, 4.165, 5.545], [9.728, 8.844, 12.702], [6.339, 5.727, 5.875], [6.504, 0.295, 8.75], [4.956, 0.448, 9.231], [3.169, 4.794, 11.309], [2.498, 0.951, 5.86], [7.126, 8.416, 7.956], [6.422, 2.822, 6.412], [9.533, 4.225, 5.65], [10.1, 2.292, 12.253], [5.663, 7.197, 9.791], [4.681, 1.743, 10.176], [4.671, 9.598, 10.094], [5.906, 7.376, 8.187], [2.099, 7.879, 20.244], [8.91, 3.015, 20.13], [3.992, -0.064, 15.058], [8.964, 6.643, 24.061], [8.948, -0.268, 19.962], [1.96, 7.897, 22.476], [1.817, 3.464, 18.84], [1.963, -0.077, 22.671], [3.712, 9.309, 22.96], [5.462, 7.897, 22.478], [5.475, 5.063, 20.139], [0.216, 5.493, 24.484], [3.712, 2.686, 24.431], [8.963, 5.171, 22.675], [0.213, 7.933, 24.433], [5.461, 2.647, 22.475], [7.209, 2.685, 24.43], [7.212, 7.936, 24.436], [3.714, 0.246, 24.485], [0.933, 0.006, 15.932], [0.999, 2.735, 16.406], [5.511, 4.933, 18.204], [3.713, 4.058, 22.96], [0.213, 9.308, 22.963], [8.597, -0.185, 17.988], [3.708, 4.178, 20.816], [0.213, 2.685, 24.429], [7.212, 0.246, 24.489], [1.963, 2.648, 22.475], [7.245, 9.262, 20.875], [3.987, 6.81, 20.158], [3.713, 5.496, 24.487], [1.826, 6.159, 18.622], [8.962, 7.898, 22.478], [5.465, -0.078, 22.671], [7.71, 8.617, 17.168], [0.209, 3.841, 20.912], [5.462, 5.172, 22.672], [9.172, 8.205, 15.902], [7.212, 9.308, 22.965], [3.747, 8.009, 16.656], [1.964, 6.643, 24.058], [5.503, 8.267, 20.358], [0.536, 6.585, 20.714], [4.721, 6.234, 16.619], [8.962, -0.079, 22.676], [1.443, 7.371, 14.801], [5.463, 1.393, 24.058], [6.747, 6.647, 20.361], [8.962, 1.394, 24.06], [5.462, 6.643, 24.061], [7.211, 5.496, 24.485], [8.922, 8.004, 18.947], [4.692, 9.712, 16.973], [1.853, 9.16, 18.8], [0.213, 0.246, 24.485], [1.964, 1.395, 24.058], [4.911, 6.221, 14.722], [0.27, 9.422, 20.855], [1.819, 4.817, 20.245], [7.211, 4.059, 22.96], [3.673, 9.334, 20.838], [0.214, 4.059, 22.959], [2.177, 1.879, 11.327], [7.864, 1.309, 20.335], [8.625, 2.929, 18.16], [8.994, 6.785, 20.467], [1.965, 5.173, 22.668], [1.478, 4.59, 17.182], [3.709, 7.936, 24.43], [8.962, 2.647, 22.476], [2.335, 1.314, 16.142], [3.478, 0.748, 17.676], [7.881, 3.356, 15.481], [7.595, 9.602, 13.256], [7.026, 3.909, 20.792], [8.944, 5.138, 19.462], [5.785, 1.371, 20.699], [1.868, 0.823, 20.064], [0.032, 0.251, 13.577], [9.958, 6.729, 14.184], [3.876, 4.325, 14.213], [6.45, 9.725, 16.09], [10.365, 5.561, 16.443], [10.308, 1.316, 19.638], [8.086, 4.97, 17.275], [6.612, 5.726, 11.595], [7.565, 3.097, 12.837], [0.93, 8.15, 16.902], [0.425, 6.795, 11.997], [6.703, 6.885, 16.874], [9.361, 1.472, 16.589], [5.375, 4.698, 9.194], [5.751, 9.062, 18.549], [3.173, 4.907, 16.339], [3.493, 7.807, 13.49]]}, "run_times": ["melt and quench of 2 cells with the learned potential PET-MAD, 64 runs (168 atoms): 3,001 to 10,819 s each on 4 vCPUs (AMD EPYC, Intel Xeon).", "r²SCAN relaxation, 126 runs (168 atoms): 140 to 1,086 s each on 16 vCPUs (AMD EPYC, Intel Xeon).", "HSE06 single point, 4 runs (168 atoms): 629 to 934 s each on 16 vCPUs (AMD EPYC, Intel Xeon)."]}